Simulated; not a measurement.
{"formula": "Y11Sn10", "space_group": "I4/mmm", "property": "Mössbauer parameters", "of": {"nucleus": "119Sn"}, "method": {"name": "r²SCAN", "program": "dft", "known_error": "In our tests its isomer shifts missed 27 measured ones by 0.12 mm/s on average, and its splittings were typically a quarter off, and too large for tin(II)."}, "notes": ["The parameters are for atoms at rest. Velocities are for the γ ray of 23.87 keV. The splitting has the sign of eQVzz, for the excited level's tabulated quadrupole moment Q of −132 mb (Stone, IAEA, INDC(NDS)-0833, 2021). A site's number counts its element's sites in the structure's order.", "The isomer shift is against CaSnO₃ or SnO₂, from the density at the nucleus by a straight line that is fitted to the measured shifts of 27 sites. How well it ranks similar crystals hasn't been tested.", "Spin–orbit coupling is left out, which can move the gradients at and beside Sn. In our tests it moved some heavy elements' by next to nothing, and Bi's in Bi₂Se₃ by over half.", "Where the asymmetry is near 1, the signs and Vzz's axis say little."], "structure": {"cell": {"a": 11.625, "c": 17.149}, "sites": [["Y", "4e", 0, 0, 0.3366], ["Y", "8h", 0.175, 0.175, 0], ["Y", "16n", 0, 0.2517, 0.1891], ["Y", "16n", 0, 0.3296, 0.3986], ["Sn", "4d", 0, 0.5, 0.25], ["Sn", "4e", 0, 0, 0.1148], ["Sn", "8h", 0.3721, 0.3721, 0], ["Sn", "8i", 0.3554, 0, 0], ["Sn", "16m", 0.2062, 0.2062, 0.3231]], "relaxed_in": "r²SCAN", "starting_structure": "a calculated one from the Materials Project"}, "values": {"sites": {"Sn1": {"isomer_shift_mm_per_s": 1.79, "quadrupole_splitting_mm_per_s": -0.31, "Vzz_1e21_V_per_m2": 3.71, "asymmetry": 0, "Vzz_axis": "along c"}, "Sn2": {"isomer_shift_mm_per_s": 1.79, "quadrupole_splitting_mm_per_s": -0.88, "Vzz_1e21_V_per_m2": 10.6, "asymmetry": 0, "Vzz_axis": "along c"}, "Sn3": {"isomer_shift_mm_per_s": 2.0, "quadrupole_splitting_mm_per_s": 0.14, "Vzz_1e21_V_per_m2": -1.55, "asymmetry": 0.64, "Vzz_axis": "at right angles to c"}, "Sn4": {"isomer_shift_mm_per_s": 1.86, "quadrupole_splitting_mm_per_s": 0.51, "Vzz_1e21_V_per_m2": -5.94, "asymmetry": 0.44, "Vzz_axis": "at right angles to c"}, "Sn5": {"isomer_shift_mm_per_s": 1.86, "quadrupole_splitting_mm_per_s": 1.58, "Vzz_1e21_V_per_m2": -16.9, "asymmetry": 0.9, "Vzz_axis": "at right angles to c"}}, "mean_isomer_shift_mm_per_s": 1.88}, "ground_state": {"method": "r²SCAN", "program": "dft", "energy_above_hull_meV_per_atom": 5, "magnetic_order": "none"}, "notes_on_the_results": {"notes": ["At Sn3, a coarser mesh of k-points changes the quadrupole splitting by 0.01 mm/s.", "By Löwdin's projections, Sn2's valence shell holds 1.41 s and 3.34 p electrons, of which the p orbital along the axis of Vzz holds 1.04 electrons, and the two across it 1.15 each on average; Sn4's valence shell holds 1.33 s and 3.26 p electrons, of which the p orbital along the axis of Vzz holds 1.12 electrons, and the two across it 1.07 each on average; Sn5's valence shell holds 1.37 s and 3.16 p electrons, of which the p orbital along the axis of Vzz holds 1.18 electrons, and the two across it 0.99 each on average. These counts move charge from anions to cations, so they compare only between sites with like neighbours, and to about 0.03 electron. In our tests an imbalance of under 0.2 electron followed the gradient poorly. In a few test crystals an s electron was worth about +3.6 mm/s of shift, and a p electron −0.4."]}, "run_times": {"this_property": ["r²SCAN single point with electric field gradients, 2 runs (42 atoms): 26 s (75 k-points) and 43 s (5×5×5 k-mesh) on 16 vCPUs (AMD EPYC).", "r²SCAN single point (42 atoms, 75 k-points): 52 s on 16 vCPUs (AMD EPYC).", "Together these used 32 vCPU-minutes."]}}